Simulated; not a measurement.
{"formula": "Ba2ZrTcO6", "space_group": "Fm-3m", "property": "altermagnetism and spin splitting", "method": {"name": "r²SCAN", "program": "dft", "known_error": "Its classing of a given order agreed with a second analysis for all 137 antiferromagnets in our tests, so it is as sure as the calculated order and structure."}, "notes": ["These values belong to the calculated collinear order, which may well not be the real one, and another order would have others.", "The remaining notes are on the crystal's structure and ground state.", "r²SCAN can choose the wrong magnetic order, or give one to a crystal that really has none."], "caution": "The crystal's structure or ground state is in some doubt; see the notes after the results.", "structure": {"cell": {"a": 8.237}, "sites": [["Ba", "8c", 0.25, 0.25, 0.25], ["Zr", "4a", 0, 0, 0], ["Tc", "4b", 0.5, 0.5, 0.5], ["O", "24e", 0.2545, 0, 0]], "relaxed_in": "r²SCAN", "starting_structure": "a calculated one from the Alexandria database"}, "values": {"is_altermagnet": false, "largest_spin_moment_within_a_sphere_μB": 1.65}, "ground_state": {"method": "r²SCAN", "program": "dft", "energy_above_hull_meV_per_atom": 0, "magnetic_order": "antiferromagnetic"}, "notes_on_the_results": {"notes": ["In the calculated order, spins are opposed in 2/3 of the Tc–Tc pairs at 5.82 Å and in none at 8.24 Å. The real crystal's pattern can be another.", "It isn't an altermagnet, since a translation takes one spin's atoms to the other's, which makes the two spins' bands the same at every k-point. None of the orders that were searched is one.", "The remaining notes are on the crystal's structure and ground state.", "Without a U, the gap in r²SCAN of a compound with moments on an open d shell can be several times too narrow."]}}